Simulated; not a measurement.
{"formula": "BaBe2Si2O7", "space_group": "Pmn2_1", "property": "point defect", "of": {"defect": "K on Ba's site"}, "method": {"name": "r²SCAN supercell at one k-point, searched from several starting structures in PBEsol, corrected for its size, and set against HSE06's band edges", "program": "VASP 6.6.1, with our DFT code for the band edges and the permittivity, and pydefect 0.10.1 for the correction", "known_error": "Twenty-four acceptors' levels were 0.26 eV from measured ones on average, and mostly too deep, and localised holes were up to 0.8 eV too deep; formation energies were 0.5 eV off for Schottky and Frenkel pairs, nearly all in halides, and a like calculation of neutral oxygen vacancies was 0.8 eV off."}, "notes": ["Charges from +1 to −1 were calculated, in a supercell of 96 atoms whose images lie 9.8 Å apart. There, at one mean-value k-point, away from Γ, VASP relaxed eight defect structures with PBEsol, and then, with r²SCAN, the best at each charge that the defect held. A relaxation stops, often at its first step in the second functional, once it is predicted to gain under 4 meV more in the first or 8 meV in the second, and that gain is counted. One that runs out of steps may have up to 50 meV left. The size correction (after Kumagai and Oba) uses a static permittivity of 8.7 to 9.5 by axis.", "The remaining notes are on the crystal's structure and ground state.", "The gap in r²SCAN is typically 20 to 30% too narrow, by our tests."], "caution": "Some of these results are doubtful; see the notes after them.", "values": {"host_band_gap_eV": 7.64, "stable_charges": [0, -1], "further_charges_may_be_stable": true, "transition_levels": [{"charges": "0/-1", "above_valence_band_eV": 1.62, "below_conduction_band_eV": 6.01, "kind": "hole localised at the defect"}], "formation_energy_with_fermi_level_at_valence_band_top_eV": {"0": 1.47, "-1": 3.1}, "formation_energy_with_fermi_level_in_mid_gap_eV": -0.72, "growth_for_these_energies": {"favours_the_defect": "most", "chemical_potentials_from_elements_at_0_K_eV": {"K": -2.93, "Ba": -6.53}, "in_equilibrium_with": ["O₂ gas at 1000 K and 1 bar", "solid Be₂SiO₄ from the Materials Project", "solid K₂Be₂Si₃O₉ from the Materials Project"]}, "unpaired_electrons": {"0": 1, "-1": 0}, "capture_of_a_carrier": {"charge_before": 0, "captures": "electron", "zero_phonon_line_eV": 6.01, "relaxation_energy_eV": 1.36, "mean_phonon_energy_meV": 89, "huang_rhys_factor": 15.3, "classical_barrier_to_nonradiative_capture_eV": 3.97, "emission_peak_if_radiative_eV": 4.65, "emission_width_at_300_K_eV": 0.85}}, "structure": {"cell": {"a": 11.648, "b": 4.918, "c": 4.675}, "sites": [["Ba", "2a", 0, 0.2027, 0], ["Be", "4b", 0.2491, 0.8308, 0.007], ["Si", "4b", 0.1285, 0.675, 0.5209], ["O", "2a", 0, 0.7751, 0.4093], ["O", "4b", 0.133, 0.7302, 0.8603], ["O", "4b", 0.1394, 0.3553, 0.4522], ["O", "4b", 0.2231, 0.8663, 0.3579]], "relaxed_in": "r²SCAN", "starting_structure": "a measured one from the Crystallography Open Database"}, "ground_state": {"method": "r²SCAN", "program": "our DFT code", "energy_above_hull_meV_per_atom": 0, "magnetic_order": "none"}, "notes_on_the_results": {"notes": ["Aligned by the mean electrostatic potential, HSE06's valence-band top lies 0.85 eV below r²SCAN's, and its conduction-band bottom 0.18 eV above r²SCAN's, whose gap is 6.60 eV with the supercell's settings. Unless it is said below, a deep level stays put while those edges move, so its depth changes by that edge's shift.", "At the level (0/−1) the hole is localised on a single O (one with 1 Ba, 1 Be, 1 K and 1 Si neighbours). Its energy is taken from the orbital that it empties, in the distorted cell with that orbital filled, since r²SCAN would spread it out, and moves with the valence-band top from r²SCAN to HSE06. It isn't known whether the defect can turn positive, since no starting structure put a second hole into the first one's distortion.", "At a charge of −1, it has 12 O at 2.81 to 3.42 Å and 2 Be at 3.42 Å, where Ba had 12 O at 2.77 to 3.40 Å and 2 Be at 3.43 Å. At a charge of 0 the defect has the localised hole. 75% of its orbital is on one O, with 13% on another O nearby. The first O's bond to Be, of 1.58 Å, lengthens by 0.12 Å, its bond to Si, of 1.60 Å, lengthens by 0.08 Å, its bond to K, of 2.95 Å, lengthens by 0.23 Å, and its bond to Ba, of 3.04 Å, lengthens by 0.10 Å.", "At a charge of 0 the defect can capture an electron from the conduction-band bottom, which frees 6.01 eV. The atoms then move, by 2.4 amu^½ Å in mass-weighted distance, and give 1.36 eV to phonons, so the emission peaks at 4.65 eV. Of that relaxation, 0.41 eV is the correction for the cell's size, mostly for the ions' polarisation beyond it. The motion and its forces are only those within the cell. By the forces that set off that motion, the phonons' mean energy is 89 meV, and so the Huang–Rhys factor is 15. That makes the band 0.82 eV wide at half its height in the cold, and 0.85 eV at 300 K. The two states' parabolas cross 4.0 eV up, which is the classical barrier to capture without light. Any error in HSE06's gap passes into these energies. Stiff modes rule the phonons' mean energy, so the Huang–Rhys factor is a lower bound. The electron is taken from its band's edge, though by this method it first traps itself in this crystal, by 0.62 eV, which would lower the zero-phonon line by as much. In our tests in GaN, this method's emission peaks were 0.15 to 0.9 eV too low.", "By this method a hole also traps itself in the perfect crystal, by 0.97 eV, so no more than the rest of its depth binds it to the defect.", "O₂ is taken as no richer than at 1000 K and 1 bar, and all else is at 0 K. With the Fermi level less than 4.54 eV below the conduction-band bottom its energy is below zero, so it would form until it had pushed the Fermi level back.", "Only the nearest neighbours are listed, so longer bonds may be left out. HSE06 often makes so wide a gap too narrow, by a few tenths of an eV or, in the widest, by over 2 eV, so levels may lie further from one edge or both than is given, and one just inside the true gap may be missed. The edges' error also passes into the formation energies of charged states, and of those with a shallow or localised carrier."]}, "run_times": {"this_property": ["Our DFT code, r²SCAN single point (24 atoms, 32 k-points): 13 s on 4 vCPUs (AMD EPYC).", "Our DFT code, HSE06 single point with band energies (24 atoms, 18 k-points, bands at 2 k-points): 61 s on 16 vCPUs (AMD EPYC).", "Our DFT code, r²SCAN single point with band energies (24 atoms, 72 k-points, bands at 4 k-points): 24 s on 4 vCPUs (AMD EPYC).", "Our DFT code, r²SCAN DFPT Γ-point phonons, permittivity and Born charges with their ground state (24 atoms, 32 k-points, further k-points of its own for the field's response): 42 s on 16 vCPUs (AMD EPYC).", "pydefect, finite-size charge corrections, 18 runs: 2 to 4 s each on 4 vCPUs, summing to 52 s.", "Its runs, timed or not, include those on the perfect crystal, and any on an element, but not those behind its hull of competing phases."]}}